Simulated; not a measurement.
{"fragment": "OSiO", "formula": "SiO2", "face": "CsCl-type RuSi(110)", "about": "Part of a survey of atoms and small clusters of C, B, Si and P, some with N or O, which a precursor or co-reactant might leave in the thermal atomic layer deposition of RuSi on itself. The slab was cut from the crystal at rev-vdW-DF2's lattice (a = 2.931 Å), and is 6.3 Å thick, with its lowest 50% of atoms held and Ru and Si outermost. In rev-vdW-DF2 it had the lowest surface energy of 8 endings of 5 low-index faces that aren't polar, each in its smallest cell, at chemical potentials midway between those of the film's equilibria with its two neighbouring solids. In rev-vdW-DF2's tests of this slab with Cl, CO and an adatom, a finer k-mesh than the energies' moved an energy of adsorption by up to 0.03 eV (1.5%), a wider cell (where the site was the same) by 0.02 eV (1.1%), and more held layers by 0.04 eV (2.2%), where the percentages are of those energies' mean size. The film is taken to be this form of the crystal, though it may grow in another, or be amorphous.", "method": "Plane-wave PAW DFT. rev-vdW-DF2 made the structures and vibrations, from starts that learned potentials proposed, and r²SCAN+rVV10, optB88-vdW and RPBE are single points on those structures. optB88-vdW is close kin to rev-vdW-DF2, so their agreement shows little, and RPBE has no dispersion, so it binds large fragments too weakly. A star marks what is adsorbed. Each fragment is alone in its cell on a clean face, where a film that grows is crowded and rough. Energies are electronic, with no zero-point energy unless they say so. The slab is Ru32Si32, with its lowest 32 atoms held, in a cell of 0.97 nm² by 22.5 Å, with a dipole correction. Its k-mesh is 2×2 shifted for structures and 3×3 for energies, which are extrapolated from a Gaussian smearing of 0.2 eV. Each energy had a search for lower electronic states. rev-vdW-DF2's also tested for a magnet, and the other methods have spin only where it found one. Free molecules and solids were relaxed in rev-vdW-DF2 too, in cells and meshes of their own, and each method has one cutoff for them and the slab. Atoms count as bonded within 1.22 times the sum of their covalent radii plus 0.1 Å, and hollows of different stacking aren't told apart. Wavenumbers are with the slab held still, so by the reduced mass the stretch of a bond to one of its atoms is too low, by up to about half where that atom is much the lighter.", "search": "The learned potential PET-MAD relaxed 112 starts, which were made by docking it at random sites. It then tried 64 changes to the lowest. Another learned potential relaxed 144 more starts. DFT relaxed 5 of the proposed structures.", "known_errors": ["Against 9 binding energies of H, O and small molecules on Ru, Rh and Ir, derived from measurements, the mean absolute error was 0.33 eV (29% of the mean size) in rev-vdW-DF2, 0.49 (43%) in r²SCAN+rVV10, 0.33 (29%) in optB88-vdW and 0.29 (25%) in RPBE. In rev-vdW-DF2, all of them were too strong. RPBE's error is mostly that of NH₃ and two alkanes, which it binds too weakly or not at all. In rev-vdW-DF2, 7 differences between them of over 0.2 eV (0.61 on average) were 25% off, and 100% had the right sign. So rev-vdW-DF2 missed our pass mark (0.2 eV and 25%, with differences under 50% off and 85% right in sign). Trends between faces are barely tested. No measured case had a halogen, a precursor or a large ligand, or was on Mo or a compound.", "No measured case had B, Si, P, a bare cluster or a C–C scission, and the error in an energy of formation grows with each atom.", "A random 75 early fragments were searched again, about three times as hard and from another seed. In rev-vdW-DF2 that found a state over 0.1 eV lower (3% of a mean formation energy) in 6 of them, by at most 0.8 eV. The larger ones among them had had about 50 to 65 starts on PET-MAD, where later ones have 112."], "formation_energy_eV": {"reaction": "2 H2O(g) + SiH4(g) → OSiO* + 4 H2(g)", "rev-vdW-DF2": -1.71, "r²SCAN+rVV10": -1.62, "optB88-vdW": -2.02, "RPBE": -0.85, "range": "1.17 eV, 75% of their mean size (0.40 eV without RPBE)", "signs": "agree"}, "in_rev-vdW-DF2": {"bonded": "O to 1 Si (×2); Si to 2 Ru and 2 Si", "bonds_to_the_slab_Å": {"O1–Si(s)": [1.77], "Si2–Ru(s)": [2.36, 2.37], "Si2–Si(s)": [2.49, 2.49], "O3–Si(s)": [1.77]}, "own_bonds_Å": {"O1–Si2": 1.65, "Si2–O3": 1.65}, "bader_charge_e": -1.09, "bader_charges_e": {"O1": -1.6, "Si2": 2.11, "O3": -1.6}, "work_function_eV": {"clean": 5.14, "with_it": 5.46}, "d_band_centre_of_the_bonded_atoms_when_clean_eV": -1.33, "largest_move_of_a_slab_atom_Å": 0.79, "poses_and_their_eV_above_it_on_the_structures_mesh": [["O to 1 Si (×2); Si to 2 Ru and 2 Si", 0.0], ["O to 1 Si (×2); Si to 1 Ru and 2 Si", 0.23], ["Si to 1 Ru and 1 Si; O to 1 Si", 0.51]], "structure_Å": "O1 0.00 0.00 2.35; Si2 -1.25 0.88 1.71; O3 -2.49 1.76 2.35; Si(s) 0.63 -0.45 0.75; Si(s) -3.12 2.21 0.75; Ru(s) -0.41 2.06 -0.16; Ru(s) -2.08 -0.30 -0.16"}, "notes_on_the_results": {"doubts": ["It moves an atom of the slab by 0.79 Å, so it doesn't simply lie on the face as that was cut."]}, "run_times": ["a search for a fragment's poses with the learned potential PET-MAD (67 atoms): 214 s on 16 vCPUs (AMD EPYC).", "relaxations with a learned potential, and not DFT (67 atoms): 13 s on one shared H100.", "rev-vdW-DF2 relaxation of a slab, 6 runs (64 to 67 atoms): 22 to 170 s each on 16 vCPUs (AMD EPYC, Intel Xeon).", "rev-vdW-DF2 single point on a slab, with a search for lower electronic states, 3 runs (64 to 67 atoms): 13 to 197 s each on 16 vCPUs (AMD EPYC).", "r²SCAN+rVV10 single point on a slab, with a search for lower electronic states, 2 runs (64 to 67 atoms): 57 to 105 s each on 16 vCPUs (AMD EPYC, Intel Xeon).", "optB88-vdW single point on a slab, with a search for lower electronic states, 2 runs (64 to 67 atoms): 25 to 36 s each on 16 vCPUs (AMD EPYC, Intel Xeon).", "RPBE single point on a slab, with a search for lower electronic states, 2 runs (64 to 67 atoms): 15 to 26 s each on 16 vCPUs (AMD EPYC).", "rev-vdW-DF2 force constants of an adsorbate by finite differences in the DFT code (67 atoms): 200 s on 16 vCPUs (AMD EPYC)."]}